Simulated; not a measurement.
{"formula": "Na3Li5Br8", "space_group": "R-3m", "property": "effective masses", "method": {"name": "r²SCAN without spin–orbit coupling or phonons, as the bare bands' conductivity masses, averaged over each edge's carriers at 300 K", "program": "The DFT code and BoltzTraP2 26.3.1", "known_error": "In our tests against HSE06 with spin–orbit coupling, r²SCAN's mean masses were 8% off for the electrons of 12 semiconductors and 13% off for the holes of nine, which were mostly too light."}, "notes": ["A carrier's mass is the harmonic mean over directions.", "The distance to the next band is the least at one k-point, among the states within 0.1 eV of the edge.", "Spin–orbit coupling splits a degenerate valence top, and can make the holes' density-of-states mass lighter.", "The remaining notes are on the crystal's structure and ground state.", "The gap of a halide in r²SCAN is typically 25 to 35% too narrow, by our tests."], "structure": {"cell": {"a": 7.998, "c": 19.7}, "sites": [["Na", "9d", 0.5, 0, 0.5], ["Li", "3a", 0, 0, 0], ["Li", "3b", 0, 0, 0.5], ["Li", "9e", 0.5, 0, 0], ["Br", "6c", 0, 0, 0.2563], ["Br", "18h", 0.1626, 0.8374, 0.5875]], "relaxed_in": "r²SCAN", "starting_structure": "a calculated one from the Alexandria database"}, "values": {"electron_mass_mₑ": 0.36, "electron_masses_by_direction_mₑ": {"in the ab plane": 0.36, "along c": 0.35}, "electron_density_of_states_mass_mₑ": 0.35, "effective_density_of_conduction_states_at_300_K_per_cm3": 5.2e+18, "conduction_bottom_at": "Γ", "distance_to_the_next_conduction_band_eV": 1.01, "hole_mass_mₑ": 2.0, "hole_masses_by_direction_mₑ": {"in the ab plane": 1.8, "along c": 2.3}, "hole_density_of_states_mass_mₑ": 7.4, "effective_density_of_valence_states_at_300_K_per_cm3": 5e+20, "valence_top_at": "Γ", "distance_to_the_next_valence_band_eV": 0.0}, "ground_state": {"method": "r²SCAN", "program": "dft", "energy_above_hull_meV_per_atom": 17, "magnetic_order": "none"}, "notes_on_the_results": {"notes": ["Two bands meet at the valence top, to within 5 meV."]}, "run_times": {"this_property": ["r²SCAN single point with band energies, 2 runs (16 atoms, 3×3×3 k-mesh): 6 s (bands at 1 k-point) and 11 s (bands at 28 k-points) on 4 vCPUs (Intel Xeon).", "r²SCAN single point with band energies, 5 runs (16 atoms, 3×3×3 k-mesh): from 4 s (bands at 168 k-points) to 17 s (bands at 320 k-points) on 16 vCPUs, summing to 45 s.", "BoltzTraP2, band interpolation and Boltzmann transport (16 atoms, 12 bands, 497 irreducible k-points): 17 s on 4 vCPUs (Intel Xeon).", "Together these used 14 vCPU-minutes."]}}